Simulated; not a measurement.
{"reaction": "TaCl4(OiPr) → TaCl4(OH) + propene", "what": "Loss of an alkene from OiPr in tetrachloro(isopropoxo)tantalum, in the gas", "ligands": {"OiPr": "isopropoxo", "OH": "hydroxo"}, "about": "Each species is calculated as one uncharged molecule in vacuum, in its lowest form found, whatever its form in a real solid, liquid or vapour. Molecules are chosen to fill series, and some have never been made.", "series": ["Loss of an alkene from X in TaCl4X, in the gas", "Loss of an alkene from OiPr in Ta(OiPr)Z4, in the gas"], "method": {"program": "The DFT code, in Gaussian basis sets, with all electrons and scalar relativity (X2C).", "structures": "Shapes, conformers and spins were searched with the learned potential OrbMol-v2. The lowest few of each spin were then relaxed in PBE0-D3(BJ), which also gave the harmonic vibrations. That used x2c-TZVPPall on C and H, and the energies' basis on other atoms.", "energies": "Single points on those structures, each with a search for lower electronic states, in x2c-TZVPPall (quadruple zeta from K on) with added diffuse functions, and with no counterpoise correction. Open shells are unrestricted, and so is a singlet where that lowers it. Each species has the spin that is lowest in ωB97M-V, which is the main method. ωB97M(2) is a double hybrid.", "CCSD(T)": "On restricted Hartree–Fock orbitals, in x2c-TZVPPall, plus MP2's change on going to x2c-QZVPPall with added diffuse functions. Hf to Hg instead have cc-pwCVTZ-PP and cc-pwCVQZ-PP, with core potentials. The valence is correlated, with any shells just under it, and the rest is frozen. It isn't extrapolated to a complete basis.", "thermal_terms": "An ideal gas at 1 bar, of rigid rotors with PBE0-D3(BJ)'s unscaled harmonic vibrations. The entropy of modes under about 100 cm⁻¹ is damped by Grimme's formula. Only one conformer counts, so entropies and free energies of floppy molecules are rough. All the methods share these terms, and the spin–orbit shift.", "charges_and_bond_orders": "Intrinsic charges and spin populations come from the DFT code's own form of intrinsic atomic orbitals, and bond orders are Wiberg–Mayer indices in similar orbitals.", "spin_orbit_coupling": "Its shift is that of self-consistent two-component PBE0, in a triple-zeta basis with spin–orbit core potentials on heavy atoms. A light degenerate radical has its first-order lowering instead, and a free F, Cl or Br atom has its hydride's shift plus that lowering (an atom's from the DFT code's built-in PBE atom)."}, "check_against_measurements": "This kind of step is unchecked, as the check had no such case. On 16 measured enthalpies of reductive elimination (of H2, CH4, SiH4 or a halogen, mostly from groups 13 and 14), ωB97M-V is off by a mean of 11 kJ/mol (3.7%), and passes the marks that were set beforehand.", "check_of_the_search": "Of 139 random reactions that were searched again, with 2.5 times the effort and other random starts, 0 of 263 species and 2 of 32 saddles came out over 4 kJ/mol lower. The largest fall in a barrier was 41 kJ/mol (13%). The reaction enthalpies moved by a mean of 0.1 kJ/mol (0.04%). That leaves out 1 whose repeat hadn't ended.", "products_less_reactants": {"enthalpy_at_298_K_kJ_per_mol": {"ωB97M-V": 90.1, "PBE0-D3(BJ)": 99.3, "r²SCAN-D4": 92.1, "ωB97M(2)": 98.0, "CCSD(T)": 93.2}, "agreement": "The 5 values agree on its sign. They span 9 kJ/mol, or 10% of ωB97M-V's.", "its_parts_kJ_per_mol": {"ωB97M-V electronic energy": 102.3, "spin–orbit shift": 0.0, "PBE0-D3(BJ) zero-point energy": -13.4, "heating to 298 K": 1.3}, "PBE0-D3(BJ)_entropy_at_298_K_J_per_mol_K": 177, "ωB97M-V_Gibbs_energy_at_1_bar_kJ_per_mol": {"298 K": 37, "500 K": -1, "700 K": -40}, "D3(BJ)_dispersion's_part_of_PBE0's_value_kJ_per_mol": 13.3}, "barrier": {"path": "One step, in the reactant's spin, in which a hydrogen moves from the alkyl group's second carbon to the ligand's donor atom, whose bond to that group breaks. No other mechanism was searched, and one may be faster.", "search": "It's the lowest found in 24 tries with the learned potential OrbMol-v2, refined in PBE0-D3(BJ). Only the potential's own saddle, which lies close by, was followed downhill to both sides.", "check_against_measurements": "This kind of step is unchecked, as the check had no such case. A check on 9 measured activation energies (of β-hydride elimination from alkyls of B, Al and Ga, and of the decay of SiH4, Si2H6 and GeH4) missed its marks, as only 5 gave a saddle in PBE0. With ωB97M-V added for such saddles, 9 of the same cases give one, and ωB97M-V is off by a mean of 10 kJ/mol (6.3%), and most on Si2H6, whose saddle lies under its products. Its changes between like molecules are 83% off, and too few are clear for a verdict.", "from_the_separate_reactants_to_the_saddle_without_tunnelling": {"enthalpy_at_298_K_kJ_per_mol": {"ωB97M-V": 150.7, "PBE0-D3(BJ)": 161.0, "r²SCAN-D4": 150.5, "ωB97M(2)": 147.9, "CCSD(T)": 156.0}, "agreement": "The 5 values agree on its sign. They span 13 kJ/mol, or 9% of ωB97M-V's.", "its_parts_kJ_per_mol": {"ωB97M-V electronic energy": 166.5, "spin–orbit shift": 0.0, "PBE0-D3(BJ) zero-point energy": -17.0, "heating to 298 K": 1.2}, "PBE0-D3(BJ)_entropy_at_298_K_J_per_mol_K": 11, "ωB97M-V_Gibbs_energy_at_1_bar_kJ_per_mol": {"298 K": 148, "500 K": 145, "700 K": 142}, "D3(BJ)_dispersion's_part_of_PBE0's_value_kJ_per_mol": -4.1}, "saddle_in_PBE0-D3(BJ)": {"imaginary_wavenumber_cm⁻¹": 371, "breaking": [{"bond": "C–H", "length_Å": 1.154, "order": 0.66}, {"bond": "O–C", "length_Å": 2.628, "order": 0.04}], "forming": [{"bond": "O–H", "length_Å": 1.838, "order": 0.07}], "moving_hydrogen's_intrinsic_charge_e": 0.33, "centre's_intrinsic_charge_e": 1.42, "atoms_Å": "Ta 0.000 0.000 0.000; Cl 0.351 1.850 1.479; Cl -0.658 -1.216 1.869; Cl 0.557 -1.976 -1.096; Cl 1.641 1.081 -1.355; C -1.085 2.922 -2.728; C -1.211 3.095 -1.300; C -2.420 3.227 -0.591; O -1.461 0.535 -0.760; H -0.401 2.091 -2.930; H -0.535 3.812 -3.077; H -2.030 2.837 -3.258; H -0.290 3.058 -0.716; H -3.313 3.463 -1.162; H -2.401 2.082 -0.443; H -2.350 3.637 0.412"}}, "rates": {"method": "Transition-state theory for this one path, with no tunnelling or recrossing. It's capped where the step or its reverse would outrun the collisions of hard spheres 5 Å across. It's the forward rate alone, in the high-pressure limit, so a small molecule at a reactor's pressure can be far slower, and a surface far faster. The rates aren't checked against measurements, and an error of 10 kJ/mol changes one 8-fold at 300 °C. The methods share their entropies, whose error can be tenfold too, and isn't in the spread.", "200 °C": {"log10_of_the_rate_per_s": {"ωB97M-V": -3.0, "PBE0-D3(BJ)": -4.2, "r²SCAN-D4": -3.0, "ωB97M(2)": -2.7, "CCSD(T)": -3.6}, "spread_across_methods_in_powers_of_ten": 1.5, "in_ωB97M-V": {"set_by": "the saddle", "ΔH_kJ_per_mol": 151, "log10_of_the_prefactor_of_exp(−ΔH/RT)_per_s": 13.7}}, "300 °C": {"log10_of_the_rate_per_s": {"ωB97M-V": 0.0, "PBE0-D3(BJ)": -1.0, "r²SCAN-D4": 0.0, "ωB97M(2)": 0.2, "CCSD(T)": -0.5}, "spread_across_methods_in_powers_of_ten": 1.2, "in_ωB97M-V": {"set_by": "the saddle", "ΔH_kJ_per_mol": 151, "log10_of_the_prefactor_of_exp(−ΔH/RT)_per_s": 13.8}}, "400 °C": {"log10_of_the_rate_per_s": {"ωB97M-V": 2.1, "PBE0-D3(BJ)": 1.3, "r²SCAN-D4": 2.1, "ωB97M(2)": 2.3, "CCSD(T)": 1.7}, "spread_across_methods_in_powers_of_ten": 1.0, "in_ωB97M-V": {"set_by": "the saddle", "ΔH_kJ_per_mol": 151, "log10_of_the_prefactor_of_exp(−ΔH/RT)_per_s": 13.9}}}, "species": [{"species": "TaCl4(OiPr)", "name": "tetrachloro(isopropoxo)tantalum", "formula": "C3H7Cl4OTa", "spin": "singlet", "starts_relaxed": {"by the learned potential": 32, "by DFT, until clearly higher": 4}, "in_PBE0-D3(BJ)": {"bonds_to_the_centre": [{"ligand": "Cl", "count": 1, "distances_Å": {"Ta–Cl": 2.344}, "bond_order": 0.86, "relaxed_force_constant_N_per_m": 198, "ligand's_intrinsic_charge_e": -0.37}, {"ligand": "Cl", "count": 2, "distances_Å": {"Ta–Cl": 2.291}, "bond_order": 0.98, "relaxed_force_constant_N_per_m": 232, "ligand's_intrinsic_charge_e": -0.3}, {"ligand": "Cl", "count": 1, "distances_Å": {"Ta–Cl": 2.328}, "bond_order": 0.9, "relaxed_force_constant_N_per_m": 216, "ligand's_intrinsic_charge_e": -0.34}, {"ligand": "OiPr", "count": 1, "distances_Å": {"Ta–O": 1.809}, "bond_order": 1.23, "relaxed_force_constant_N_per_m": 481, "ligand's_intrinsic_charge_e": -0.13}], "angles_degrees": {"Cl–Ta–Cl": [89, 90, 127, 177], "Cl–Ta–O": [90, 94, 116, 117]}, "centre's_charge_e": {"intrinsic": 1.44, "Bader": 2.71}, "dipole_moment_D": 4.17, "highest_filled_level_eV": -8.57, "orbital_gap_eV": 5.44, "zero_point_energy_kJ_per_mol": 271.7, "entropy_at_298_K_J_per_mol_K": 499, "strongest_harmonic_infrared_bands_[cm⁻¹,km/mol]": [[357, 166], [394, 128], [1058, 332], [1136, 303], [3146, 44]], "atoms_Å": "Ta 0.000 0.000 0.000; Cl 1.015 1.774 1.147; Cl -0.750 -0.801 2.011; Cl -0.925 -1.850 -1.068; Cl 2.015 -0.445 -0.995; C -1.341 2.812 -2.568; C -1.547 2.505 -1.104; C -2.989 2.587 -0.662; O -1.074 1.180 -0.852; H -0.289 2.720 -2.840; H -1.662 3.833 -2.777; H -1.925 2.131 -3.188; H -0.922 3.158 -0.485; H -3.362 3.601 -0.813; H -3.606 1.900 -1.244; H -3.085 2.338 0.395"}}, {"species": "TaCl4(OH)", "name": "tetrachloro(hydroxo)tantalum", "formula": "HCl4OTa", "spin": "singlet", "starts_relaxed": {"by the learned potential": 24, "by DFT, until clearly higher": 4}, "in_PBE0-D3(BJ)": {"bonds_to_the_centre": [{"ligand": "Cl", "count": 2, "distances_Å": {"Ta–Cl": 2.276}, "bond_order": 1.03, "relaxed_force_constant_N_per_m": 245, "ligand's_intrinsic_charge_e": -0.27}, {"ligand": "Cl", "count": 1, "distances_Å": {"Ta–Cl": 2.34}, "bond_order": 0.88, "relaxed_force_constant_N_per_m": 201, "ligand's_intrinsic_charge_e": -0.36}, {"ligand": "Cl", "count": 1, "distances_Å": {"Ta–Cl": 2.308}, "bond_order": 0.96, "relaxed_force_constant_N_per_m": 233, "ligand's_intrinsic_charge_e": -0.3}, {"ligand": "OH", "count": 1, "distances_Å": {"Ta–O": 1.865}, "bond_order": 1.09, "relaxed_force_constant_N_per_m": 393, "ligand's_intrinsic_charge_e": -0.26}], "angles_degrees": {"Cl–Ta–Cl": [90, 91, 92, 120, 177], "Cl–Ta–O": [88, 89, 120]}, "centre's_charge_e": {"intrinsic": 1.46, "Bader": 2.72}, "dipole_moment_D": 1.5, "highest_filled_level_eV": -9.02, "orbital_gap_eV": 5.56, "zero_point_energy_kJ_per_mol": 48.9, "entropy_at_298_K_J_per_mol_K": 411, "strongest_harmonic_infrared_bands_[cm⁻¹,km/mol]": [[366, 156], [388, 112], [406, 125], [602, 268], [3887, 204]], "atoms_Å": "Ta 0.000 0.000 0.000; Cl -1.658 -1.044 -1.158; Cl 1.593 -0.942 -1.432; Cl 0.690 2.083 -0.601; Cl -1.516 0.866 1.509; O 0.845 -0.883 1.408; H 1.618 -1.442 1.295"}}, {"species": "propene", "name": "propene", "formula": "C3H6", "smiles": "C=CC", "spin": "singlet"}], "run_times": ["search over shapes, conformers and spins, with the learned potential OrbMol-v2, 3 runs (7 to 16 atoms): 18 to 86 s each on 4 vCPUs (AMD EPYC).", "PBE0-D3(BJ) relaxations and vibrations, in the DFT code (16 atoms): 799 s on 8 vCPUs (AMD EPYC).", "single points in four functionals, with PBE0's charges and bond orders, in the DFT code, 2 runs (16 atoms): 141 to 195 s each on 8 vCPUs (AMD EPYC).", "PBE0-D3(BJ) relaxations and vibrations, in the DFT code, 2 runs (7 to 9 atoms): 12 to 570 s each on 4 vCPUs (AMD EPYC).", "single points in four functionals, with PBE0's charges and bond orders, in the DFT code, 2 runs (7 to 9 atoms): 27 to 98 s each on 4 vCPUs (AMD EPYC).", "PBE0 single points without and with spin–orbit coupling, in the DFT code, 2 runs (16 atoms): 29 s each on 8 vCPUs (AMD EPYC).", "CCSD(T) in a triple-zeta basis, and MP2 in a quadruple-zeta one, in the DFT code, 2 runs (16 atoms): 604 to 649 s each on 32 vCPUs (AMD EPYC).", "PBE0 single points without and with spin–orbit coupling, in the DFT code, 2 runs (7 to 9 atoms): 4 to 9 s each on 4 vCPUs (AMD EPYC).", "CCSD(T) in a triple-zeta basis, and MP2 in a quadruple-zeta one, in the DFT code (7 atoms): 53 s on 16 vCPUs (AMD EPYC).", "CCSD(T) in a triple-zeta basis, and MP2 in a quadruple-zeta one, in the DFT code (9 atoms): 7 s on 8 vCPUs (AMD EPYC).", "search for the saddle point, with the learned potential OrbMol-v2 (16 atoms): 217 s on 4 vCPUs (Intel Xeon).", "PBE0-D3(BJ) saddle search and vibrations, in the DFT code (16 atoms): 734 s on 8 vCPUs (AMD EPYC)."]}